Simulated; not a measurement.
{"formula": "C12H13ClN2OS", "space_group": "P-1", "property": "electric field gradients and quadrupole couplings", "method": {"name": "r²SCAN+rVV10", "program": "dft", "known_error": "In our tests on 74 crystals, 83 quadrupole couplings of various elements lay typically 10% from the measured ones, and within 25% four times in five, though small ones can be far off."}, "notes": ["The gradients are for atoms at rest. Vzz is the tensor's principal value of largest size. A coupling is the size of eQVzz/h, for the isotope's tabulated quadrupole moment Q (Stone, IAEA, INDC(NDS)-0833, 2021). A site's number counts its element's sites in the structure's order.", "Our tests had no ²H, and no ¹⁴N in a molecule. Where water or a CH₃, NH₃ or NH₄ group turns, a measured coupling is an average, and can be far smaller.", "The remaining notes are on the crystal's structure and ground state.", "In a crystal of molecules, the gap in r²SCAN+rVV10 was typically 35 to 45% narrower than by G₀W₀ in our tests."], "caution": "Some of these results are doubtful; see the notes after them.", "structure": {"cell": {"a": 7.151, "b": 9.858, "c": 9.876, "alpha": 66.52, "beta": 68.83, "gamma": 87.48}, "sites": [["C", "2i", 0.0409, 0.4475, 0.2229], ["C", "2i", 0.0467, 0.6444, 0.8192], ["C", "2i", 0.073, 0.5212, 0.6478], ["C", "2i", 0.0832, 0.9214, 0.3434], ["C", "2i", 0.1176, 0.8993, 0.1917], ["C", "2i", 0.2263, 0.0498, 0.0599], ["C", "2i", 0.2492, 0.7028, 0.7354], ["C", "2i", 0.2723, 0.5846, 0.5576], ["C", "2i", 0.2828, 0.0064, 0.3013], ["C", "2i", 0.3388, 0.7868, 0.7988], ["C", "2i", 0.3596, 0.6733, 0.6035], ["C", "2i", 0.4285, 0.2434, 0.061], ["H", "2i", 0.0221, 0.1282, 0.8173], ["H", "2i", 0.0397, 0.334, 0.0773], ["H", "2i", 0.0065, 0.4467, 0.617], ["H", "2i", 0.0393, 0.0095, 0.6379], ["H", "2i", 0.0485, 0.8178, 0.45], ["H", "2i", 0.1196, 0.1271, 0.0277], ["H", "2i", 0.1968, 0.4964, 0.1546], ["H", "2i", 0.2147, 0.8113, 0.1853], ["H", "2i", 0.2762, 0.0709, 0.3702], ["H", "2i", 0.3325, 0.0438, 0.9514], ["H", "2i", 0.3603, 0.5652, 0.4532], ["H", "2i", 0.4008, 0.9329, 0.3107], ["H", "2i", 0.5197, 0.3969, 0.1248], ["O", "2i", 0.282, 0.9027, 0.8071], ["N", "2i", 0.3323, 0.1074, 0.1329], ["N", "2i", 0.4803, 0.7136, 0.8563], ["S", "2i", 0.4375, 0.3666, 0.8812], ["Cl", "2i", 0.3898, 0.2506, 0.5079]], "relaxed_in": "r²SCAN+rVV10", "starting_structure": "a measured one from the Crystallography Open Database"}, "values": {"sites": {"C1": {"Vzz_1e21_V_per_m2": 3.08, "asymmetry": 0.01}, "C2": {"Vzz_1e21_V_per_m2": 3.15, "asymmetry": 0.23}, "C3": {"Vzz_1e21_V_per_m2": 3.18, "asymmetry": 0.12}, "C4": {"Vzz_1e21_V_per_m2": 0.83, "asymmetry": 0.89}, "C5": {"Vzz_1e21_V_per_m2": 0.93, "asymmetry": 0.86}, "C6": {"Vzz_1e21_V_per_m2": 3.69, "asymmetry": 0.15}, "C7": {"Vzz_1e21_V_per_m2": 1.72, "asymmetry": 0.65}, "C8": {"Vzz_1e21_V_per_m2": 2.62, "asymmetry": 0.3}, "C9": {"Vzz_1e21_V_per_m2": 3.69, "asymmetry": 0.12}, "C10": {"Vzz_1e21_V_per_m2": 3.25, "asymmetry": 0.67}, "C11": {"Vzz_1e21_V_per_m2": -3.34, "asymmetry": 0.72}, "C12": {"Vzz_1e21_V_per_m2": -1.89, "asymmetry": 0.94}, "H1": {"Vzz_1e21_V_per_m2": 2.8, "asymmetry": 0.02, "isotope": "2H", "quadrupole_coupling_size_MHz": 0.194, "highest_NQR_line_MHz": 0.146}, "H2": {"Vzz_1e21_V_per_m2": 2.78, "asymmetry": 0.06, "isotope": "2H", "quadrupole_coupling_size_MHz": 0.192, "highest_NQR_line_MHz": 0.147}, "H3": {"Vzz_1e21_V_per_m2": 2.88, "asymmetry": 0.05, "isotope": "2H", "quadrupole_coupling_size_MHz": 0.199, "highest_NQR_line_MHz": 0.152}, "H4": {"Vzz_1e21_V_per_m2": 2.7, "asymmetry": 0.01, "isotope": "2H", "quadrupole_coupling_size_MHz": 0.187, "highest_NQR_line_MHz": 0.141}, "H5": {"Vzz_1e21_V_per_m2": 2.78, "asymmetry": 0.01, "isotope": "2H", "quadrupole_coupling_size_MHz": 0.192, "highest_NQR_line_MHz": 0.144}, "H6": {"Vzz_1e21_V_per_m2": 2.69, "asymmetry": 0.08, "isotope": "2H", "quadrupole_coupling_size_MHz": 0.186, "highest_NQR_line_MHz": 0.143}, "H7": {"Vzz_1e21_V_per_m2": 2.82, "asymmetry": 0.05, "isotope": "2H", "quadrupole_coupling_size_MHz": 0.195, "highest_NQR_line_MHz": 0.148}, "H8": {"Vzz_1e21_V_per_m2": 2.69, "asymmetry": 0.02, "isotope": "2H", "quadrupole_coupling_size_MHz": 0.186, "highest_NQR_line_MHz": 0.14}, "H9": {"Vzz_1e21_V_per_m2": 2.72, "asymmetry": 0.06, "isotope": "2H", "quadrupole_coupling_size_MHz": 0.188, "highest_NQR_line_MHz": 0.143}, "H10": {"Vzz_1e21_V_per_m2": 2.72, "asymmetry": 0.05, "isotope": "2H", "quadrupole_coupling_size_MHz": 0.188, "highest_NQR_line_MHz": 0.143}, "H11": {"Vzz_1e21_V_per_m2": 2.85, "asymmetry": 0.07, "isotope": "2H", "quadrupole_coupling_size_MHz": 0.197, "highest_NQR_line_MHz": 0.151}, "H12": {"Vzz_1e21_V_per_m2": 2.65, "asymmetry": 0.06, "isotope": "2H", "quadrupole_coupling_size_MHz": 0.183, "highest_NQR_line_MHz": 0.14}, "H13": {"Vzz_1e21_V_per_m2": 2.89, "asymmetry": 0.22, "isotope": "2H", "quadrupole_coupling_size_MHz": 0.2, "highest_NQR_line_MHz": 0.161}, "O": {"Vzz_1e21_V_per_m2": -15.7, "asymmetry": 0.07, "isotope": "17O", "quadrupole_coupling_size_MHz": 9.69, "highest_NQR_line_MHz": 2.9}, "N1": {"Vzz_1e21_V_per_m2": -6.34, "asymmetry": 0.09, "isotope": "14N", "quadrupole_coupling_size_MHz": 3.13, "highest_NQR_line_MHz": 2.42}, "N2": {"Vzz_1e21_V_per_m2": -7.54, "asymmetry": 0.42, "isotope": "14N", "quadrupole_coupling_size_MHz": 3.73, "highest_NQR_line_MHz": 3.19}, "S": {"Vzz_1e21_V_per_m2": 19.9, "asymmetry": 0.8, "isotope": "33S", "quadrupole_coupling_size_MHz": 33.4, "highest_NQR_line_MHz": 18.4}, "Cl": {"Vzz_1e21_V_per_m2": 35.4, "asymmetry": 0.12, "Vzz_axis": "towards a neighbouring C", "isotope": "35Cl", "quadrupole_coupling_size_MHz": 69.9, "highest_NQR_line_MHz": 35.1}}}, "ground_state": {"method": "r²SCAN+rVV10", "program": "dft", "energy_above_hull_meV_per_atom": 217, "magnetic_order": "none"}, "notes_on_the_results": {"notes": ["By Löwdin's projections, Cl's p orbital along the axis of Vzz holds 1.27 electrons, and the two across it 1.93 each on average. These counts move charge from anions to cations, so they compare only between sites with like neighbours, and to about 0.03 electron. In our tests such counts followed large changes of a gradient, but not always those of about 10%.", "Where the asymmetry is near 1, Vzz's sign and axis say little.", "The remaining notes are on the crystal's structure and ground state.", "Its volume ends 6% smaller than in the measured structure from which it began. The calculation leaves out thermal and zero-point expansion."]}, "run_times": {"this_property": ["r²SCAN+rVV10 single point with electric field gradients (60 atoms, 80 k-points): 27 s on 16 vCPUs (AMD EPYC).", "r²SCAN+rVV10 single point (60 atoms, 80 k-points): 46 s on 16 vCPUs (AMD EPYC).", "Together these used 19 vCPU-minutes."]}}